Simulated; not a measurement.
{"defect": "a vacancy of As", "place": "4.9 Å into the In₀.₅Ga₀.₅As from interface 1, the upper cation-terminated (001) face of In₀.₅Ga₀.₅As under Al₂O₃", "stack": "Al₂O₃ on cation-terminated In₀.₅Ga₀.₅As(001)", "series": ["the As vacancy in a stack of Al₂O₃ on cation-terminated In₀.₅Ga₀.₅As(001), by its depth at interface 1, the upper cation-terminated (001) face of In₀.₅Ga₀.₅As under Al₂O₃"], "model": "The clean cell has 262 atoms and is 11.8 × 11.7 Å in the plane. It repeats 19 Å of In₀.₅Ga₀.₅As and 13 Å of amorphous Al₂O₃, with no vacuum. The cell is a periodic stack of 19 Å of In₀.₅Ga₀.₅As(001), at its own r²SCAN lattice in the plane, and 13 Å of amorphous Al₂O₃, of about 3.2 g/cm³. The alloy is ordered, with In and Ga in alternate planes that are normal to the interface. The channel's two faces have 19 In–O, 14 Ga–O and 2 Ga–H bonds. The film has just enough oxygen to close every shell. The learned potentials NEP89 and PET-MAD melted the film and cooled it over about 140 ps, with restraints that kept the faces' chosen bonds, the layers and a small dipole, and kept it from crystallising. It was chosen from several such quenches for a clean gap and a weak field in the channel, in r²SCAN. r²SCAN made and undid 12 defects in it, to let it settle, and relaxed its atoms and its period. A real interface has many local structures, and this is only one model. The disorder of so small a cell leaves a built-in field of about 0.5 V/nm in the film, in HSE06, which shifts its levels with depth.", "method": "Plane-wave PAW DFT in our DFT code, with waves that fade out about a cutoff of 510 eV and end at 561, the one k-point (¼, ¼, ¼) and 0.01 eV of Gaussian smearing. The meta-GGA r²SCAN and the screened hybrid HSE06 each relaxed all the atoms, at a fixed lattice. The learned potential PET-MAD, which knows no charge, relaxed 70 starts near this site and proposed 20 forms. Rough neutral single points, and then the relaxed states' orbitals, suggested which charges could be stable with the Fermi level between about -0.2 and 1.2 eV on HSE06's scale below. No charge past ±4 was tried, nor past ±2 in a cell that differs from the clean one only by an O atom or an added H. r²SCAN relaxed the likeliest forms, and some that were built by rule, with the charge +3, +2, +1, 0, −1, −2, −3 or −4. In each charge that it held, it also relaxed any new form among the lowest two that another learned potential found from those forms and 32 or more distortions. That search had two rounds, whose starts and forms are counted together, repeats included. The second had more and other distortions, and handed up to twice as many forms to r²SCAN. HSE06 relaxed the lowest of them and further starts, with the charge +3, +2, +1, 0, −1, −2 or −3. Each charge's lowest state was then solved again, in every functional, with a free spin and a search for lower electronic states. A charge counts only if it stays at the defect. Its periodic images are removed by this study's own solution of Komsa and Pasquarello's model, with a Gaussian charge and a fitted dipole between layers of calculated permittivity, lined up at the far atoms. As a check, HSE06 relaxed each state again in a cell of twice the area, without that search. A layer's band edges are calculated apart, in the same functional on a k-mesh, and lined up by the potential at its inner atoms. They are the bulk material's, and lack a thin layer's confinement, though a monolayer's are those of the lone sheet. A crystal's have r²SCAN's shift from spin–orbit coupling, which nothing else has, and a glass's lie in the tails of its bands. No energy has vibrations or temperature.", "known_errors": "Against 10 measured levels of dangling bonds at Si and SiC under SiO₂, HSE06 was 0.58 eV off on average (28% of the gap). That failed our check, as it did no better between like cases than predicting no change. On Si its +1/0 levels were on average 0.31 eV too low (28%), and its 0/−1 levels 0.13 eV too high (12%). On SiC those of a C adatom over a second-layer C, which may not be the measured centre, were 2.01 eV too high (62%). Against 46 measured levels of main-group defects in bulk crystals, placed in the middle of such stacks' channels, HSE06 gave a value for 43, and was 0.13 eV off on average (7% of the gap). That missed our marks, but beat predicting no change between like cases. Against 24 measured levels of transition metals placed likewise, HSE06 was 0.18 eV off on average (13% of the gap). That passed our check. Against 9 measured levels in insulators, which are less surely assigned, HSE06 gave a value for 7, and was 0.54 eV off on average (8% of the insulator's calculated gap), mostly too low. That missed our marks, but beat predicting no change between like cases. Against 36 measured valence offsets at insulators, HSE06 was 0.73 eV off on average (36% of their size), mostly too low. That missed our marks, but beat predicting no change between like cases. HSE06's isotropic hyperfine couplings were a median of 22% from 9 measured ones. That missed our marks, but beat predicting no change between like cases. This stack's HSE06 barrier for holes from In₀.₅Ga₀.₅As into amorphous Al₂O₃, as a mean over its interfaces, is 0.50 eV (19%) under one laboratory's measurement. This stack's HSE06 barrier for electrons from the valence edge of In₀.₅Ga₀.₅As into amorphous Al₂O₃, as a mean over its interfaces, is 0.08 eV (2%) under the median of 2 laboratories' measurements. A 4×4 k-mesh moved r²SCAN's formation energies of seven defects by up to 0.03 eV (about 1%) in a stack on Si that is 12 Å wide, and a Si vacancy's by 0.18 eV (about 5%) in one of 11 Å. The search for forms had one round unless the method says two, and it can miss a lower one, above all in a glass. After one round, a harder search put some charge over 0.1 eV lower in r²SCAN in 18 of 70 random defects, by 0.55 eV on average (19% of those formation energies) and up to 1.3. After two, a third round did so in 8 of 50 others, by 0.47 eV on average (23% of those formation energies) and up to 1.0. A state with fewer than two unpaired electrons had our DFT code's light search for lower electronic states, and its standard one lowered none of 180 such states. In 139 defects, VASP's r²SCAN levels on the same structures differed by 0.02 eV on average (0.8% of the first layer's HSE06 gap).", "notes": ["In HSE06's charge −3 a neighbouring In has moved into the vacant site and left its own, which makes another defect. So a level between such a charge and another joins two different defects.", "In HSE06 these atoms have left their sites in the clean stack, by up to 1.5 Å: in charge −2, In67. The energies and levels of such a charge include that rearrangement.", "In charge 0 and −3 the atoms ended in different forms in HSE06 and r²SCAN, so part of their difference is one of structure.", "In HSE06's charge +1 and 0 the stack has rebonded well beyond the defect, and an atom over 5 Å away has moved by over 1 Å. Its energy and levels include that rearrangement.", "A cell of twice the area moves HSE06's energy of charge 0 by +0.15 eV, so the values aren't converged to better than that.", "In a cell of twice the area, charge +3 and +2 relaxed to other bonds, which is part of its change there.", "At a level outside the gap of In₀.₅Ga₀.₅As, one of the two charges would in time give its carrier to those bands. It stays at the defect here, since this thin cell's gap is wider or its own atoms hold it."], "conventions": "Edges, levels and orbitals count from each functional's own valence edge of In₀.₅Ga₀.₅As, where that layer comes nearest to the defect. A formation energy has the Fermi level there, and exchanges atoms with grey As. A solid element has its r²SCAN structure, with rVV10 for As, a dense k-mesh, and no spin unless it's Cr, Mn, Fe, Co or Ni. Atoms keep their numbers in the clean stack. The near atoms' places count from the defect's centre, with z across the layers. Each is at its periodic image nearest that, so a bond may cross the cell's edge. An IAO charge is an atom's charge in our DFT code's intrinsic atomic orbitals. A distortion includes any shift of whole layers against each other, which so small a cell can exaggerate.", "the_site_in_the_clean_stack_in_HSE06": {"atoms": [{"atom": "As75", "bonds_angstrom": ["Ga 2.485", "Ga 2.500", "In 2.623", "In 2.649"], "bond_angles_degrees": [103.0, 106.7, 107.1, 110.9, 113.2, 115.0], "iao_charge": -0.18}], "distances_between_its_neighbours_angstrom": [4.11, 4.11, 4.13, 4.16, 4.23, 4.34]}, "band_edges_eV": {"HSE06": {"In₀.₅Ga₀.₅As": {"valence": 0.0, "conduction": 0.52}, "amorphous Al₂O₃": {"valence": -2.39, "conduction": 3.05}}, "HISS": {"In₀.₅Ga₀.₅As": {"valence": 0.0, "conduction": 0.84}, "amorphous Al₂O₃": {"valence": -2.9, "conduction": 3.61}}, "TASK": {"In₀.₅Ga₀.₅As": {"valence": 0.0, "conduction": 0.83}, "amorphous Al₂O₃": {"valence": -1.93, "conduction": 4.19}}, "r²SCAN": {"In₀.₅Ga₀.₅As": {"valence": 0.0, "conduction": 0.19}, "amorphous Al₂O₃": {"valence": -1.77, "conduction": 2.6}}, "G₀W₀ from HSE06, in the bulk crystal, on HSE06's scale, with no like correction to the defect's levels": {"known_error": "G₀W₀'s edges aren't shown to be better than the hybrids'. It has no vertex terms or vibrations, its gap of Si is 1.41 eV, or 26% over the 1.12 measured at room temperature, and a start from r²SCAN made seven crystals' gaps 6 to 15% narrower.", "In₀.₅Ga₀.₅As": {"valence": -0.53, "conduction": 0.14}}}, "lowest held charges as the Fermi level rises through the gap of In₀.₅Ga₀.₅As": {"HSE06": ["+1"], "HISS": ["+1"], "TASK": ["+1", "−1"], "r²SCAN": ["+1"]}, "charge_transition_levels": [{"charges": "+3/+2", "eV": {"HSE06": 0.03, "HISS": 0.2, "TASK": -0.37, "r²SCAN": -0.25}, "against In₀.₅Ga₀.₅As": {"in the gap": ["HSE06", "HISS"], "under the valence edge": ["TASK", "r²SCAN"]}, "in_HSE06": {"both_charges_can_be_the_lowest": false, "mass_weighted_distortion_angstrom_root_u": 9.3, "from the edges of In₀.₅Ga₀.₅As, eV": {"over_valence": 0.03, "under_conduction": 0.49}, "from the edges of amorphous Al₂O₃, eV": {"over_valence": 2.43, "under_conduction": 3.01}, "at the fixed atoms of charge +3": {"vertical_level_eV": 0.57, "relaxation_energy_eV": 0.53}, "at the fixed atoms of charge +2": {"vertical_level_eV": -0.53}, "eV in a cell of twice the area": 0.08}}, {"charges": "+3/+1", "eV": {"HSE06": -0.27, "HISS": -0.1, "TASK": -0.61, "r²SCAN": -0.48}, "against In₀.₅Ga₀.₅As": {"under the valence edge": ["HSE06", "HISS", "TASK", "r²SCAN"]}, "in_HSE06": {"both_charges_can_be_the_lowest": true, "mass_weighted_distortion_angstrom_root_u": 19.8, "note": "The two charges differ in their bonds, so the distortion and any relaxation energy include that rebonding, which may have a barrier.", "from the edges of In₀.₅Ga₀.₅As, eV": {"over_valence": -0.27, "under_conduction": 0.78}, "from the edges of amorphous Al₂O₃, eV": {"over_valence": 2.13, "under_conduction": 3.31}, "eV in a cell of twice the area": -0.14}}, {"charges": "+2/+1", "eV": {"HISS": -0.4, "TASK": -0.85, "r²SCAN": -0.72}, "against In₀.₅Ga₀.₅As": {"under the valence edge": ["HSE06", "HISS", "TASK", "r²SCAN"]}, "in_HSE06": {"both_charges_can_be_the_lowest": false, "mass_weighted_distortion_angstrom_root_u": 12.6, "note": "The two charges differ in their bonds, so the distortion and any relaxation energy include that rebonding, which may have a barrier.", "from the edges of In₀.₅Ga₀.₅As, eV": {"under_conduction": 1.08}, "from the edges of amorphous Al₂O₃, eV": {"over_valence": 1.83, "under_conduction": 3.61}, "at the fixed atoms of charge +2": {"vertical_level_eV": 0.28, "relaxation_energy_eV": 0.84}, "eV in a cell of twice the area": -0.37}}, {"charges": "+1/0", "eV": {"HSE06": 0.84, "HISS": 1.07, "TASK": 0.68, "r²SCAN": 0.55}, "against In₀.₅Ga₀.₅As": {"over the conduction edge": ["HSE06", "HISS", "r²SCAN"], "in the gap": ["TASK"]}, "in_HSE06": {"both_charges_can_be_the_lowest": false, "mass_weighted_distortion_angstrom_root_u": 6.9, "from the edges of In₀.₅Ga₀.₅As, eV": {"over_valence": 0.84, "under_conduction": -0.32}, "from the edges of amorphous Al₂O₃, eV": {"over_valence": 3.23, "under_conduction": 2.21}, "at the fixed atoms of charge +1": {"vertical_level_eV": 1.31, "relaxation_energy_eV": 0.47}, "at the fixed atoms of charge 0": {"vertical_level_eV": 0.36, "relaxation_energy_eV": 0.48}, "eV in a cell of twice the area": 0.86}}, {"charges": "+1/−1", "eV": {"HSE06": 0.77, "HISS": 1.04, "TASK": 0.57, "r²SCAN": 0.5}, "against In₀.₅Ga₀.₅As": {"over the conduction edge": ["HSE06", "HISS", "r²SCAN"], "in the gap": ["TASK"]}, "in_HSE06": {"both_charges_can_be_the_lowest": true, "mass_weighted_distortion_angstrom_root_u": 19.9, "note": "The two charges differ in their bonds, so the distortion and any relaxation energy include that rebonding, which may have a barrier.", "from the edges of In₀.₅Ga₀.₅As, eV": {"over_valence": 0.77, "under_conduction": -0.25}, "from the edges of amorphous Al₂O₃, eV": {"over_valence": 3.16, "under_conduction": 2.28}, "eV in a cell of twice the area": 0.77}}, {"charges": "0/−1", "eV": {"HSE06": 0.7, "HISS": 1.02, "TASK": 0.45, "r²SCAN": 0.46}, "against In₀.₅Ga₀.₅As": {"over the conduction edge": ["HSE06", "HISS", "r²SCAN"], "in the gap": ["TASK"]}, "in_HSE06": {"both_charges_can_be_the_lowest": false, "mass_weighted_distortion_angstrom_root_u": 17.5, "note": "The two charges differ in their bonds, so the distortion and any relaxation energy include that rebonding, which may have a barrier.", "from the edges of In₀.₅Ga₀.₅As, eV": {"over_valence": 0.7, "under_conduction": -0.18}, "from the edges of amorphous Al₂O₃, eV": {"over_valence": 3.09, "under_conduction": 2.35}, "at the fixed atoms of charge 0": {"vertical_level_eV": 1.16, "relaxation_energy_eV": 0.46}, "at the fixed atoms of charge −1": {"vertical_level_eV": 0.33, "relaxation_energy_eV": 0.37}, "eV in a cell of twice the area": 0.67}}, {"charges": "−1/−2", "eV": {"HSE06": 1.17, "HISS": 1.4, "TASK": 1.02, "r²SCAN": 0.88}, "against In₀.₅Ga₀.₅As": {"over the conduction edge": ["HSE06", "HISS", "TASK", "r²SCAN"]}, "in_HSE06": {"both_charges_can_be_the_lowest": false, "mass_weighted_distortion_angstrom_root_u": 9.5, "note": "The two charges differ in their bonds, so the distortion and any relaxation energy include that rebonding, which may have a barrier.", "from the edges of In₀.₅Ga₀.₅As, eV": {"over_valence": 1.17, "under_conduction": -0.65}, "from the edges of amorphous Al₂O₃, eV": {"over_valence": 3.56, "under_conduction": 1.88}, "at the fixed atoms of charge −2": {"vertical_level_eV": 0.71, "relaxation_energy_eV": 0.46}, "eV in a cell of twice the area": 1.05}}, {"charges": "−1/−3", "eV": {"HSE06": 1.14, "HISS": 1.33, "TASK": 1.0, "r²SCAN": 0.89}, "against In₀.₅Ga₀.₅As": {"over the conduction edge": ["HSE06", "HISS", "TASK", "r²SCAN"]}, "in_HSE06": {"both_charges_can_be_the_lowest": true, "mass_weighted_distortion_angstrom_root_u": 14.2, "note": "The two charges differ in their bonds, so the distortion and any relaxation energy include that rebonding, which may have a barrier.", "from the edges of In₀.₅Ga₀.₅As, eV": {"over_valence": 1.14, "under_conduction": -0.62}, "from the edges of amorphous Al₂O₃, eV": {"over_valence": 3.53, "under_conduction": 1.91}, "eV in a cell of twice the area": 1.02}}, {"charges": "−2/−3", "eV": {"HSE06": 1.11, "HISS": 1.26, "TASK": 0.97, "r²SCAN": 0.9}, "against In₀.₅Ga₀.₅As": {"over the conduction edge": ["HSE06", "HISS", "TASK", "r²SCAN"]}, "in_HSE06": {"both_charges_can_be_the_lowest": false, "mass_weighted_distortion_angstrom_root_u": 7.6, "note": "The two charges differ in their bonds, so the distortion and any relaxation energy include that rebonding, which may have a barrier.", "from the edges of In₀.₅Ga₀.₅As, eV": {"over_valence": 1.11, "under_conduction": -0.59}, "from the edges of amorphous Al₂O₃, eV": {"over_valence": 3.5, "under_conduction": 1.94}, "at the fixed atoms of charge −2": {"vertical_level_eV": 1.45, "relaxation_energy_eV": 0.34}, "at the fixed atoms of charge −3": {"vertical_level_eV": 0.84, "relaxation_energy_eV": 0.27}, "eV in a cell of twice the area": 1.0}}], "U = E(q+1) + E(q−1) − 2E(q), in eV, by q": {"+2": {"HSE06": -0.6, "HISS": -0.6, "TASK": -0.48, "r²SCAN": -0.48}, "+1": {"HSE06": 1.41, "HISS": 1.48, "TASK": 1.53, "r²SCAN": 1.27}, "0": {"HSE06": -0.14, "HISS": -0.06, "TASK": -0.23, "r²SCAN": -0.09}, "−1": {"HSE06": 0.47, "HISS": 0.39, "TASK": 0.56, "r²SCAN": 0.42}, "−2": {"HSE06": -0.06, "HISS": -0.15, "TASK": -0.04, "r²SCAN": 0.01}}, "charge_states": [{"charge": "+3", "formation_energy_eV": {"HSE06": 2.67, "HISS": 2.48, "r²SCAN": 3.34}, "in_HSE06": {"net_spin_moment_mu_B": 0, "atoms": [{"atom": "Ga84", "bonds_angstrom": {"As89": 2.382, "As74": 2.391, "As92": 2.426}, "bond_angles_degrees": [116.9, 117.5, 122.1], "iao_charge": 0.25, "iao_charge_in_the_clean_stack": 0.11}, {"atom": "Ga68", "bonds_angstrom": {"As59": 2.391, "As60": 2.393, "As76": 2.397}, "bond_angles_degrees": [115.2, 119.1, 122.7], "iao_charge": 0.25, "iao_charge_in_the_clean_stack": 0.1}, {"atom": "In67", "bonds_angstrom": {"As64": 2.563, "As57": 2.563, "As78": 2.571}, "bond_angles_degrees": [114.9, 117.6, 121.4], "iao_charge": 0.38, "iao_charge_in_the_clean_stack": 0.24}, {"atom": "In83", "bonds_angstrom": {"As96": 2.567, "As80": 2.578, "As91": 2.617}, "bond_angles_degrees": [107.4, 122.5, 127.6], "iao_charge": 0.41, "iao_charge_in_the_clean_stack": 0.27}, {"atom": "As96", "bonds_angstrom": {"Ga104": 2.484, "Ga88": 2.49, "In83": 2.567}, "bond_angles_degrees": [85.3, 99.7, 101.6], "iao_charge": -0.16, "iao_charge_in_the_clean_stack": -0.18}, {"atom": "In99", "bonds_angstrom": {"O105": 2.051, "O111": 2.057, "O137": 2.216, "O184": 2.452, "As89": 2.587}, "iao_charge": 1.08, "iao_charge_in_the_clean_stack": 0.95}], "distances_across_the_defect_angstrom": {"In67–In83": 4.95, "Ga68–In67": 5.02, "Ga84–In67": 5.11, "Ga84–Ga68": 5.25, "Ga84–In83": 5.27, "Ga68–In83": 5.41}, "new_bonds_angstrom": {"In99–O137": 2.22}, "broken_bonds_angstrom": {"As96–In99": 3.57}, "largest_move_of_a_host_atom_angstrom": {"within 5 Å": 0.69, "beyond": 0.83}, "localised_orbitals": [{"eV": 0.54, "spin": "both", "filling": 0.0, "share_on_the_near_atoms": 0.7, "largest_shares": {"In83": 0.16, "In67": 0.15, "Ga84": 0.13, "Ga68": 0.08}}, {"eV": 1.23, "spin": "both", "filling": 0.0, "share_on_the_near_atoms": 0.47, "largest_shares": {"Ga68": 0.19, "In67": 0.07, "In69": 0.04, "Ga50": 0.03}}, {"eV": 1.36, "spin": "both", "filling": 0.0, "share_on_the_near_atoms": 0.41, "largest_shares": {"In67": 0.09, "Ga68": 0.07, "Ga84": 0.07, "In83": 0.03}}], "included_correction_for_periodic_images_eV": 0.41, "near_atoms_angstrom": {"Ga84": [1.8, -1.87, 1.74], "In67": [-1.9, -1.75, -1.78], "Ga68": [1.67, 1.78, -2.04], "In83": [-2.13, 1.64, 1.82], "As76": [2.71, 2.9, -0.19], "As91": [-0.09, 3.06, 2.63], "As92": [2.88, -0.01, 2.86], "As74": [2.8, -2.98, -0.13], "As60": [2.78, -0.07, -3.06], "As57": [0.04, -2.89, -3.01], "As89": [0.14, -3.08, 2.95], "Ga100": [1.21, 1.45, 3.88], "As80": [-3.23, 2.92, -0.13], "As59": [-0.05, 3.02, -3.14], "As78": [-3.22, -2.97, 0.05], "As64": [-3.22, 0.04, -3.06], "As96": [-3.15, -0.24, 3.23], "O105": [-0.13, 0.36, 4.6], "Ga88": [-4.53, -1.44, 1.54], "In99": [-0.39, -1.63, 5.02], "Ga104": [-4.79, 1.48, 3.96], "O137": [1.58, -1.64, 6.03], "O111": [-0.9, -3.11, 6.35], "O184": [-1.52, -0.69, 6.99]}}, "change of HSE06's formation energy in a cell of twice the area, eV": -0.11}, {"charge": "+2", "formation_energy_eV": {"HSE06": 2.7, "HISS": 2.68, "r²SCAN": 3.09}, "in_HSE06": {"net_spin_moment_mu_B": 1, "atoms": [{"atom": "Ga84", "bonds_angstrom": {"As89": 2.388, "As74": 2.392, "As92": 2.431}, "bond_angles_degrees": [116.1, 117.3, 121.0], "iao_charge": 0.22, "iao_charge_in_the_clean_stack": 0.11}, {"atom": "Ga68", "bonds_angstrom": {"As59": 2.395, "As60": 2.395, "As76": 2.398}, "bond_angles_degrees": [114.9, 118.4, 122.6], "iao_charge": 0.24, "iao_charge_in_the_clean_stack": 0.1}, {"atom": "In67", "bonds_angstrom": {"As64": 2.632, "As78": 2.632, "As57": 2.662}, "bond_angles_degrees": [105.6, 105.8, 108.5], "iao_charge": 0.17, "iao_charge_in_the_clean_stack": 0.24}, {"atom": "In83", "bonds_angstrom": {"As96": 2.593, "As80": 2.594, "As91": 2.664}, "bond_angles_degrees": [102.5, 116.8, 125.3], "iao_charge": 0.3, "iao_charge_in_the_clean_stack": 0.27}, {"atom": "As96", "bonds_angstrom": {"Ga104": 2.475, "Ga88": 2.483, "In83": 2.593}, "bond_angles_degrees": [92.2, 97.6, 100.1], "iao_charge": -0.17, "iao_charge_in_the_clean_stack": -0.18}, {"atom": "In99", "bonds_angstrom": {"O105": 2.048, "O111": 2.066, "O137": 2.235, "O184": 2.481, "As89": 2.578}, "iao_charge": 1.07, "iao_charge_in_the_clean_stack": 0.95}], "distances_across_the_defect_angstrom": {"In67–In83": 3.97, "Ga68–In67": 4.52, "Ga84–In67": 4.55, "Ga84–In83": 4.93, "Ga68–In83": 5.1, "Ga84–Ga68": 5.16}, "new_bonds_angstrom": {"In99–O137": 2.24}, "broken_bonds_angstrom": {"As96–In99": 3.53}, "largest_move_of_a_host_atom_angstrom": {"within 5 Å": 0.65, "beyond": 0.81}, "hirshfeld_spins": {"In67": 0.33, "In83": 0.17, "As78": 0.06}, "hyperfine_couplings_MHz": [{"atom": "In67", "isotope": "In-115", "isotropic": 1056.2, "principal_values": [960.5, 964.1, 1244.1]}, {"atom": "In83", "isotope": "In-115", "isotropic": 62.3, "principal_values": [15.6, 17.8, 153.4]}, {"atom": "As78", "isotope": "As-75", "isotropic": 20.4, "principal_values": [-1.8, 0.2, 62.7]}, {"atom": "As64", "isotope": "As-75", "isotropic": 19.8, "principal_values": [3.1, 5.2, 51.1]}], "localised_orbitals": [{"eV": -0.54, "spin": "up", "filling": 1.0, "share_on_the_near_atoms": 0.48, "largest_shares": {"In67": 0.15, "In83": 0.09, "As64": 0.04, "As57": 0.04}}, {"eV": 0.23, "spin": "down", "filling": 0.0, "share_on_the_near_atoms": 0.74, "largest_shares": {"In67": 0.24, "In83": 0.16, "Ga84": 0.07, "As78": 0.05}}, {"eV": 1.01, "spin": "up", "filling": 0.0, "share_on_the_near_atoms": 0.51, "largest_shares": {"In67": 0.1, "In83": 0.1, "Ga84": 0.06, "Ga68": 0.05}}, {"eV": 1.13, "spin": "down", "filling": 0.0, "share_on_the_near_atoms": 0.4, "largest_shares": {"Ga68": 0.1, "In67": 0.06, "In69": 0.03, "In97": 0.03}}], "included_correction_for_periodic_images_eV": 0.17, "near_atoms_angstrom": {"In67": [-1.6, -1.32, -1.34], "In83": [-1.99, 1.36, 1.55], "Ga84": [1.75, -1.85, 1.69], "Ga68": [1.64, 1.76, -2.01], "As91": [-0.14, 2.99, 2.57], "As76": [2.72, 2.9, -0.2], "As57": [-0.03, -2.8, -2.9], "As92": [2.87, -0.02, 2.84], "As74": [2.81, -2.99, -0.13], "As60": [2.78, -0.07, -3.05], "As89": [0.14, -3.1, 2.93], "Ga100": [1.2, 1.45, 3.85], "As78": [-3.18, -2.93, 0.02], "As80": [-3.22, 2.9, -0.13], "As59": [-0.06, 3.02, -3.13], "As64": [-3.18, 0.01, -2.98], "As96": [-3.13, -0.27, 3.21], "O105": [-0.12, 0.34, 4.59], "Ga88": [-4.51, -1.5, 1.54], "In99": [-0.41, -1.65, 4.98], "Ga104": [-4.76, 1.45, 3.93], "O137": [1.57, -1.66, 6.01], "O111": [-0.9, -3.13, 6.33], "O184": [-1.52, -0.7, 6.99]}}, "change of HSE06's formation energy in a cell of twice the area, eV": -0.06, "higher_forms_without_the_electronic_search": {"r²SCAN": [{"eV_higher": 0.09, "net_spin_moment_mu_B": 1}]}}, {"charge": "+1", "formation_energy_eV": {"HSE06": 2.14, "HISS": 2.28, "r²SCAN": 2.37}, "in_HSE06": {"net_spin_moment_mu_B": 0, "atoms": [{"atom": "Ga84", "bonds_angstrom": {"As74": 2.373, "As89": 2.397, "As92": 2.418}, "bond_angles_degrees": [109.4, 118.1, 126.1], "iao_charge": 0.2, "iao_charge_in_the_clean_stack": 0.11}, {"atom": "Ga68", "bonds_angstrom": {"As76": 2.394, "As60": 2.396, "As59": 2.399}, "bond_angles_degrees": [115.5, 118.1, 122.1], "iao_charge": 0.24, "iao_charge_in_the_clean_stack": 0.1}, {"atom": "In67", "bonds_angstrom": {"As78": 2.689, "As64": 2.708, "As57": 2.769, "In83": 3.06}, "bond_angles_degrees": [96.0, 96.5, 97.5, 97.9, 100.8, 156.1], "iao_charge": 0.1, "iao_charge_in_the_clean_stack": 0.24}, {"atom": "In83", "bonds_angstrom": {"As96": 2.65, "As80": 2.651, "As91": 2.753, "In67": 3.06}, "bond_angles_degrees": [94.3, 99.2, 104.5, 105.8, 115.5, 137.1], "iao_charge": 0.16, "iao_charge_in_the_clean_stack": 0.27}, {"atom": "As96", "bonds_angstrom": {"Ga104": 2.458, "Ga88": 2.468, "In83": 2.65}, "bond_angles_degrees": [92.7, 100.7, 102.6], "iao_charge": -0.22, "iao_charge_in_the_clean_stack": -0.18}, {"atom": "In99", "bonds_angstrom": {"O105": 2.056, "O111": 2.087, "O137": 2.168, "As89": 2.488}, "bond_angles_degrees": [86.2, 86.9, 109.1, 114.8, 123.2, 124.8], "iao_charge": 1.0, "iao_charge_in_the_clean_stack": 0.95}, {"atom": "O184", "bonds_angstrom": {"Al202": 1.719, "Al143": 1.816, "Al207": 1.856}, "bond_angles_degrees": [87.6, 130.0, 134.9], "iao_charge": -0.91, "iao_charge_in_the_clean_stack": -0.9}, {"atom": "O112", "bonds_angstrom": {"Al180": 1.729, "Ga100": 1.789}, "bond_angles_degrees": [149.5], "iao_charge": -0.87, "iao_charge_in_the_clean_stack": -0.86}], "distances_across_the_defect_angstrom": {"In67–In83": 3.06, "Ga68–In67": 4.29, "Ga84–In67": 4.32, "Ga84–In83": 4.65, "Ga68–In83": 4.76, "Ga84–Ga68": 5.11}, "new_bonds_angstrom": {"In67–In83": 3.06, "In99–O137": 2.17, "Al143–O184": 1.82}, "broken_bonds_angstrom": {"As96–In99": 3.78, "In99–O184": 3.16, "O112–Al143": 2.82}, "largest_move_of_a_host_atom_angstrom": {"within 5 Å": 0.65, "beyond": 1.21}, "localised_orbitals": [{"eV": 1.27, "spin": "both", "filling": 0.0, "share_on_the_near_atoms": 0.45, "largest_shares": {"Ga68": 0.11, "In67": 0.06, "Ga84": 0.06, "In83": 0.04}}, {"eV": 1.44, "spin": "both", "filling": 0.0, "share_on_the_near_atoms": 0.49, "largest_shares": {"Ga68": 0.14, "In67": 0.08, "In83": 0.08, "As96": 0.04}}, {"eV": 1.6, "spin": "both", "filling": 0.0, "share_on_the_near_atoms": 0.42, "largest_shares": {"Ga84": 0.17, "As74": 0.03, "As92": 0.03, "In67": 0.03}}], "included_correction_for_periodic_images_eV": 0.01, "near_atoms_angstrom": {"In67": [-1.46, -1.09, -1.04], "In83": [-1.79, 0.96, 1.21], "Ga84": [1.85, -1.9, 1.6], "Ga68": [1.64, 1.72, -2.0], "As91": [-0.21, 2.78, 2.53], "As57": [-0.08, -2.74, -2.78], "As76": [2.73, 2.85, -0.19], "As92": [2.83, -0.09, 2.87], "As60": [2.79, -0.1, -3.05], "As74": [2.88, -3.07, -0.19], "As80": [-3.18, 2.8, -0.09], "As64": [-3.14, -0.07, -2.91], "As78": [-3.14, -2.93, -0.03], "As89": [0.3, -3.35, 2.71], "As59": [-0.06, 2.98, -3.13], "Ga100": [1.14, 1.37, 3.95], "As96": [-3.1, -0.3, 3.14], "O105": [-0.16, 0.15, 4.66], "Ga88": [-4.49, -1.57, 1.54], "In99": [-0.06, -1.91, 4.7], "O112": [1.37, 2.4, 5.4], "Ga104": [-4.71, 1.39, 3.9], "Al143": [-0.74, 0.71, 6.19], "O137": [1.68, -1.67, 5.98], "O111": [-0.86, -3.06, 6.25], "O184": [-1.6, -0.59, 7.12], "Al180": [2.43, 3.14, 6.55], "Al202": [-1.17, -2.15, 7.72], "Al207": [-2.61, 0.75, 7.91]}}, "change of HSE06's formation energy in a cell of twice the area, eV": 0.13, "higher_forms_without_the_electronic_search": {"HSE06": [{"eV_higher": 0.09, "net_spin_moment_mu_B": 0, "new_bonds_angstrom": {"In67–In83": 3.06}}], "r²SCAN": [{"eV_higher": 0.04, "net_spin_moment_mu_B": 0, "new_bonds_angstrom": {"In67–In83": 3.05}}]}}, {"charge": "0", "formation_energy_eV": {"HSE06": 2.98, "HISS": 3.35, "r²SCAN": 2.92}, "in_HSE06": {"net_spin_moment_mu_B": 1, "atoms": [{"atom": "Ga84", "bonds_angstrom": {"As74": 2.371, "As89": 2.403, "As92": 2.418}, "bond_angles_degrees": [109.3, 118.1, 126.5], "iao_charge": 0.2, "iao_charge_in_the_clean_stack": 0.11}, {"atom": "Ga68", "bonds_angstrom": {"As59": 2.481, "As60": 2.482, "As76": 2.491}, "bond_angles_degrees": [102.6, 105.6, 111.6], "iao_charge": 0.0, "iao_charge_in_the_clean_stack": 0.1}, {"atom": "In67", "bonds_angstrom": {"As64": 2.727, "As57": 2.785, "As78": 2.785, "In83": 3.057}, "bond_angles_degrees": [92.4, 93.1, 93.9, 95.2, 101.1, 161.9], "iao_charge": 0.08, "iao_charge_in_the_clean_stack": 0.24}, {"atom": "In83", "bonds_angstrom": {"As80": 2.644, "As96": 2.646, "As91": 2.747, "In67": 3.057}, "bond_angles_degrees": [95.4, 97.8, 106.1, 108.1, 117.3, 131.9], "iao_charge": 0.19, "iao_charge_in_the_clean_stack": 0.27}, {"atom": "As96", "bonds_angstrom": {"Ga104": 2.452, "Ga88": 2.475, "In83": 2.646}, "bond_angles_degrees": [92.0, 100.9, 101.1], "iao_charge": -0.23, "iao_charge_in_the_clean_stack": -0.18}, {"atom": "In99", "bonds_angstrom": {"O105": 2.053, "O111": 2.095, "O137": 2.177, "As89": 2.486}, "bond_angles_degrees": [85.5, 86.6, 109.4, 115.1, 122.2, 125.5], "iao_charge": 0.99, "iao_charge_in_the_clean_stack": 0.95}, {"atom": "O184", "bonds_angstrom": {"Al202": 1.717, "Al143": 1.82, "Al207": 1.853}, "bond_angles_degrees": [87.7, 130.6, 134.5], "iao_charge": -0.92, "iao_charge_in_the_clean_stack": -0.9}, {"atom": "O112", "bonds_angstrom": {"Al180": 1.725, "Ga100": 1.791}, "bond_angles_degrees": [149.8], "iao_charge": -0.88, "iao_charge_in_the_clean_stack": -0.86}], "distances_across_the_defect_angstrom": {"In67–In83": 3.06, "Ga68–In67": 3.43, "Ga68–In83": 4.23, "Ga84–In67": 4.25, "Ga84–Ga68": 4.62, "Ga84–In83": 4.71}, "new_bonds_angstrom": {"In67–In83": 3.06, "In99–O137": 2.18, "Al143–O184": 1.82}, "broken_bonds_angstrom": {"As96–In99": 3.78, "In99–O184": 3.18, "O112–Al143": 2.81}, "largest_move_of_a_host_atom_angstrom": {"within 5 Å": 0.73, "beyond": 1.21}, "hirshfeld_spins": {"Ga68": 0.33, "As60": 0.08, "In67": 0.07, "As59": 0.06}, "hyperfine_couplings_MHz": [{"atom": "Ga68", "isotope": "Ga-69", "isotropic": 1868.6, "principal_values": [1802.3, 1808.6, 1994.9]}, {"atom": "In83", "isotope": "In-115", "isotropic": 346.4, "principal_values": [325.2, 330.4, 383.5]}, {"atom": "As60", "isotope": "As-75", "isotropic": 123.0, "principal_values": [97.5, 100.7, 170.8]}, {"atom": "As59", "isotope": "As-75", "isotropic": 132.0, "principal_values": [112.8, 116.7, 166.4]}], "localised_orbitals": [{"eV": 0.43, "spin": "up", "filling": 1.0, "share_on_the_near_atoms": 0.64, "largest_shares": {"Ga68": 0.25, "As60": 0.07, "In67": 0.06, "In83": 0.06}}, {"eV": 1.18, "spin": "down", "filling": 0.0, "share_on_the_near_atoms": 0.59, "largest_shares": {"Ga68": 0.25, "In67": 0.07, "As60": 0.06, "As59": 0.05}}, {"eV": 1.47, "spin": "up", "filling": 0.0, "share_on_the_near_atoms": 0.45, "largest_shares": {"In83": 0.09, "In67": 0.09, "In97": 0.06, "Ga84": 0.05}}, {"eV": 1.51, "spin": "down", "filling": 0.0, "share_on_the_near_atoms": 0.45, "largest_shares": {"In83": 0.09, "In67": 0.09, "In97": 0.06, "Ga84": 0.06}}], "included_correction_for_periodic_images_eV": -0.03, "near_atoms_angstrom": {"In67": [-1.32, -0.95, -1.06], "In83": [-1.83, 0.99, 1.25], "Ga68": [1.2, 1.3, -1.68], "Ga84": [1.87, -1.91, 1.59], "As91": [-0.2, 2.79, 2.54], "As76": [2.64, 2.76, -0.27], "As57": [-0.06, -2.74, -2.78], "As92": [2.83, -0.09, 2.86], "As60": [2.77, -0.08, -3.03], "As78": [-3.08, -2.87, -0.09], "As74": [2.89, -3.08, -0.2], "As80": [-3.19, 2.81, -0.1], "As64": [-3.12, -0.05, -2.9], "As59": [-0.02, 2.94, -3.09], "As89": [0.3, -3.35, 2.69], "Ga100": [1.15, 1.37, 3.95], "As96": [-3.12, -0.32, 3.15], "O105": [-0.16, 0.14, 4.66], "Ga88": [-4.47, -1.57, 1.5], "In99": [-0.06, -1.91, 4.68], "O112": [1.38, 2.38, 5.41], "Ga104": [-4.73, 1.39, 3.88], "Al143": [-0.73, 0.71, 6.19], "O137": [1.68, -1.68, 5.98], "O111": [-0.86, -3.05, 6.24], "O184": [-1.6, -0.59, 7.13], "Al180": [2.44, 3.13, 6.55], "Al202": [-1.17, -2.15, 7.71], "Al207": [-2.61, 0.76, 7.91]}}, "change of HSE06's formation energy in a cell of twice the area, eV": 0.15, "higher_forms_without_the_electronic_search": {"r²SCAN": [{"eV_higher": 0.11, "net_spin_moment_mu_B": 1, "new_bonds_angstrom": {"In67–In83": 3.01}}]}}, {"charge": "−1", "formation_energy_eV": {"HSE06": 3.67, "HISS": 4.37, "r²SCAN": 3.37}, "in_HSE06": {"net_spin_moment_mu_B": 0, "atoms": [{"atom": "Ga84", "bonds_angstrom": {"As89": 2.393, "As74": 2.41, "As92": 2.435}, "bond_angles_degrees": [117.0, 117.1, 119.1], "iao_charge": 0.21, "iao_charge_in_the_clean_stack": 0.11}, {"atom": "Ga68", "bonds_angstrom": {"As60": 2.497, "As59": 2.507, "As76": 2.564, "In67": 2.801}, "bond_angles_degrees": [96.9, 100.6, 105.1, 108.1, 111.8, 133.5], "iao_charge": -0.06, "iao_charge_in_the_clean_stack": 0.1}, {"atom": "In67", "bonds_angstrom": {"As64": 2.76, "Ga68": 2.801, "As57": 2.818, "In83": 2.962}, "bond_angles_degrees": [91.5, 93.0, 96.3, 101.8, 106.2, 160.6], "iao_charge": 0.08, "iao_charge_in_the_clean_stack": 0.24}, {"atom": "In83", "bonds_angstrom": {"As96": 2.684, "As80": 2.698, "As91": 2.759, "In67": 2.962}, "bond_angles_degrees": [91.2, 96.0, 108.0, 110.8, 118.4, 126.4], "iao_charge": 0.14, "iao_charge_in_the_clean_stack": 0.27}, {"atom": "As78", "bonds_angstrom": {"Ga88": 2.46, "Ga70": 2.5, "In81": 2.609}, "bond_angles_degrees": [100.5, 102.9, 105.7], "iao_charge": -0.2, "iao_charge_in_the_clean_stack": -0.17}], "distances_across_the_defect_angstrom": {"Ga68–In67": 2.8, "In67–In83": 2.96, "Ga84–In67": 4.05, "Ga68–In83": 4.13, "Ga84–In83": 4.38, "Ga84–Ga68": 4.62}, "new_bonds_angstrom": {"In67–Ga68": 2.8, "In67–In83": 2.96}, "broken_bonds_angstrom": {"In67–As78": 3.13}, "largest_move_of_a_host_atom_angstrom": {"within 5 Å": 1.14, "beyond": 0.24}, "localised_orbitals": [{"eV": 0.4, "spin": "both", "filling": 1.0, "share_on_the_near_atoms": 0.66, "largest_shares": {"Ga68": 0.16, "In83": 0.11, "In67": 0.09, "As60": 0.06}}, {"eV": 1.87, "spin": "both", "filling": 0.0, "share_on_the_near_atoms": 0.44, "largest_shares": {"Ga84": 0.16, "In99": 0.05, "In67": 0.04, "In83": 0.03}}, {"eV": 1.95, "spin": "both", "filling": 0.0, "share_on_the_near_atoms": 0.39, "largest_shares": {"Ga84": 0.12, "In67": 0.06, "As74": 0.03, "In83": 0.03}}], "included_correction_for_periodic_images_eV": 0.02, "near_atoms_angstrom": {"In67": [-0.96, -0.62, -1.14], "In83": [-1.71, 0.93, 1.28], "Ga68": [1.1, 1.18, -1.73], "Ga84": [1.64, -1.86, 1.7], "As76": [2.58, 2.71, -0.3], "As91": [-0.19, 2.87, 2.52], "As57": [-0.02, -2.72, -2.77], "As92": [2.86, -0.07, 2.83], "As74": [2.78, -2.99, -0.09], "As78": [-2.98, -2.79, -0.16], "As60": [2.84, -0.04, -3.05], "As64": [-3.03, -0.01, -2.86], "Ga100": [1.16, 1.36, 3.81], "As80": [-3.15, 2.8, -0.02], "As89": [0.02, -3.06, 2.99], "As59": [0.02, 2.99, -3.09], "As96": [-3.2, -0.29, 3.16], "In81": [-1.67, -4.41, 1.41], "Ga88": [-4.46, -1.68, 1.47], "Ga70": [-4.45, -4.35, -1.45]}}, "change of HSE06's formation energy in a cell of twice the area, eV": 0.13, "higher_forms_without_the_electronic_search": {"r²SCAN": [{"eV_higher": 0.27, "net_spin_moment_mu_B": 0, "new_bonds_angstrom": {"In67–In83": 3.06, "Ga68–Ga84": 2.74, "In99–O137": 2.23, "Al143–O184": 1.85}, "broken_bonds_angstrom": {"Ga84–As89": 3.24, "As96–In99": 3.7, "In99–O184": 3.24, "O112–Al143": 2.62}}, {"eV_higher": 0.46, "net_spin_moment_mu_B": 0, "new_bonds_angstrom": {"In67–In83": 2.9, "In67–Ga84": 2.74}, "broken_bonds_angstrom": {"As64–In67": 3.21}}]}}, {"charge": "−2", "formation_energy_eV": {"HSE06": 4.84, "HISS": 5.77, "r²SCAN": 4.25}, "in_HSE06": {"net_spin_moment_mu_B": 1, "atoms": [{"atom": "Ga84", "bonds_angstrom": {"As89": 2.467, "As74": 2.494, "As92": 2.568, "In67": 2.86}, "bond_angles_degrees": [101.4, 103.1, 103.9, 109.4, 114.4, 123.7], "iao_charge": 0.0, "iao_charge_in_the_clean_stack": 0.11}, {"atom": "Ga68", "bonds_angstrom": {"As59": 2.487, "As60": 2.498, "As76": 2.524, "In67": 2.719}, "bond_angles_degrees": [100.4, 102.5, 103.6, 112.5, 112.8, 124.7], "iao_charge": -0.05, "iao_charge_in_the_clean_stack": 0.1}, {"atom": "In67", "bonds_angstrom": {"Ga68": 2.719, "Ga84": 2.86, "As57": 2.878, "In83": 2.99}, "bond_angles_degrees": [87.5, 96.4, 97.0, 97.2, 98.7, 163.6], "iao_charge": 0.04, "iao_charge_in_the_clean_stack": 0.24}, {"atom": "In83", "bonds_angstrom": {"As80": 2.651, "As96": 2.673, "As91": 2.721, "In67": 2.99}, "bond_angles_degrees": [96.1, 103.3, 110.9, 114.1, 115.0, 116.0], "iao_charge": 0.2, "iao_charge_in_the_clean_stack": 0.27}, {"atom": "As64", "bonds_angstrom": {"Ga72": 2.456, "Ga56": 2.492, "In51": 2.608}, "bond_angles_degrees": [101.2, 104.3, 104.5], "iao_charge": -0.2, "iao_charge_in_the_clean_stack": -0.17}, {"atom": "As78", "bonds_angstrom": {"Ga88": 2.455, "Ga70": 2.495, "In81": 2.611}, "bond_angles_degrees": [100.3, 102.9, 104.2], "iao_charge": -0.21, "iao_charge_in_the_clean_stack": -0.17}], "distances_across_the_defect_angstrom": {"Ga68–In67": 2.72, "Ga84–In67": 2.86, "In67–In83": 2.99, "Ga84–In83": 4.05, "Ga84–Ga68": 4.19, "Ga68–In83": 4.26}, "new_bonds_angstrom": {"In67–Ga68": 2.72, "In67–In83": 2.99, "In67–Ga84": 2.86}, "broken_bonds_angstrom": {"As64–In67": 3.18, "In67–As78": 3.31}, "largest_move_of_a_host_atom_angstrom": {"within 5 Å": 1.55, "beyond": 0.3}, "hirshfeld_spins": {"Ga84": 0.16, "In83": 0.16, "In67": 0.14, "As74": 0.08}, "hyperfine_couplings_MHz": [{"atom": "In83", "isotope": "In-115", "isotropic": 1229.7, "principal_values": [1164.5, 1172.1, 1352.5]}, {"atom": "Ga84", "isotope": "Ga-69", "isotropic": 839.5, "principal_values": [796.1, 800.3, 922.2]}, {"atom": "In67", "isotope": "In-115", "isotropic": -261.2, "principal_values": [-328.6, -311.5, -143.6]}, {"atom": "As74", "isotope": "As-75", "isotropic": 70.0, "principal_values": [39.1, 40.9, 130.0]}], "localised_orbitals": [{"eV": 0.37, "spin": "up", "filling": 1.0, "share_on_the_near_atoms": 0.62, "largest_shares": {"Ga68": 0.14, "In67": 0.1, "As78": 0.06, "Ga84": 0.06}}, {"eV": 0.46, "spin": "down", "filling": 1.0, "share_on_the_near_atoms": 0.64, "largest_shares": {"Ga68": 0.16, "In67": 0.11, "As60": 0.06, "As78": 0.06}}, {"eV": 0.78, "spin": "up", "filling": 1.0, "share_on_the_near_atoms": 0.69, "largest_shares": {"In83": 0.14, "Ga84": 0.12, "In67": 0.11, "As74": 0.07}}, {"eV": 1.4, "spin": "down", "filling": 0.0, "share_on_the_near_atoms": 0.71, "largest_shares": {"Ga84": 0.15, "In83": 0.13, "In67": 0.12, "As74": 0.07}}], "included_correction_for_periodic_images_eV": 0.14, "near_atoms_angstrom": {"In67": [-0.51, -0.63, -0.77], "Ga84": [1.21, -1.65, 1.27], "Ga68": [1.17, 1.27, -1.73], "In83": [-1.79, 1.07, 1.33], "As76": [2.63, 2.75, -0.29], "As57": [0.01, -2.69, -2.72], "As91": [-0.17, 2.89, 2.53], "As92": [2.73, -0.17, 2.71], "As64": [-2.95, -0.14, -2.75], "As78": [-2.96, -2.78, -0.15], "As74": [2.8, -3.03, -0.06], "As60": [2.86, -0.03, -3.03], "Ga100": [1.17, 1.33, 3.79], "As89": [0.08, -3.08, 2.94], "As80": [-3.19, 2.83, -0.08], "As59": [0.02, 2.99, -3.11], "As96": [-3.19, -0.3, 3.14], "In51": [-1.65, 1.43, -4.38], "In81": [-1.67, -4.4, 1.45], "Ga72": [-4.5, 1.36, -1.57], "Ga88": [-4.47, -1.69, 1.45], "Ga56": [-4.4, -1.39, -4.34], "Ga70": [-4.43, -4.33, -1.44]}}, "change of HSE06's formation energy in a cell of twice the area, eV": 0.0, "higher_forms_without_the_electronic_search": {"r²SCAN": [{"eV_higher": 0.18, "net_spin_moment_mu_B": 1, "new_bonds_angstrom": {"In67–In83": 2.9, "Ga68–In83": 2.73, "In83–Ga84": 2.96}, "broken_bonds_angstrom": {"As80–In83": 3.15, "In83–As96": 3.53}}, {"eV_higher": 0.31, "net_spin_moment_mu_B": 1, "new_bonds_angstrom": {"In67–Ga84": 2.66, "Ga68–Ga84": 2.43, "In83–Ga84": 2.72, "In99–O137": 2.26, "Al143–O184": 2.06}, "broken_bonds_angstrom": {"As74–Ga84": 4.06, "Ga84–As89": 4.27, "Ga84–As92": 3.93, "As96–In99": 3.66, "In99–O184": 3.14}}]}}, {"charge": "−3", "formation_energy_eV": {"HSE06": 5.95, "HISS": 7.03, "r²SCAN": 5.15}, "in_HSE06": {"net_spin_moment_mu_B": 0, "atoms": [{"atom": "Ga84", "bonds_angstrom": {"As74": 2.46, "As89": 2.488, "As92": 2.567, "In67": 2.631}, "bond_angles_degrees": [102.0, 105.1, 108.4, 109.2, 113.2, 118.1], "iao_charge": -0.05, "iao_charge_in_the_clean_stack": 0.11}, {"atom": "Ga68", "bonds_angstrom": {"As59": 2.49, "As60": 2.49, "As76": 2.506, "In67": 2.652}, "bond_angles_degrees": [102.4, 104.6, 104.6, 112.7, 114.8, 117.4], "iao_charge": -0.05, "iao_charge_in_the_clean_stack": 0.1}, {"atom": "In67", "bonds_angstrom": {"Ga84": 2.631, "Ga68": 2.652, "In83": 2.8}, "bond_angles_degrees": [101.0, 103.4, 103.7], "iao_charge": -0.01, "iao_charge_in_the_clean_stack": 0.24}, {"atom": "In83", "bonds_angstrom": {"As80": 2.626, "As96": 2.69, "As91": 2.77, "In67": 2.8}, "bond_angles_degrees": [95.7, 107.1, 108.8, 111.3, 115.2, 116.4], "iao_charge": 0.13, "iao_charge_in_the_clean_stack": 0.27}, {"atom": "As57", "bonds_angstrom": {"Ga52": 2.474, "Ga66": 2.481, "In49": 2.668}, "bond_angles_degrees": [99.3, 101.0, 107.5], "iao_charge": -0.16, "iao_charge_in_the_clean_stack": -0.17}, {"atom": "As64", "bonds_angstrom": {"Ga56": 2.451, "Ga72": 2.455, "In51": 2.604}, "bond_angles_degrees": [100.6, 102.5, 104.9], "iao_charge": -0.22, "iao_charge_in_the_clean_stack": -0.17}, {"atom": "As78", "bonds_angstrom": {"Ga88": 2.457, "Ga70": 2.488, "In81": 2.615}, "bond_angles_degrees": [101.0, 101.3, 103.5], "iao_charge": -0.21, "iao_charge_in_the_clean_stack": -0.17}, {"atom": "In99", "bonds_angstrom": {"O105": 2.076, "O111": 2.201, "As89": 2.572, "As96": 2.782}, "bond_angles_degrees": [87.8, 95.9, 110.3, 113.0, 113.6, 135.7], "iao_charge": 0.84, "iao_charge_in_the_clean_stack": 0.95}], "distances_across_the_defect_angstrom": {"Ga84–In67": 2.63, "Ga68–In67": 2.65, "In67–In83": 2.8, "Ga84–Ga68": 4.15, "Ga84–In83": 4.19, "Ga68–In83": 4.28}, "new_bonds_angstrom": {"In67–Ga68": 2.65, "In67–In83": 2.8, "In67–Ga84": 2.63, "Al143–O184": 2.1}, "broken_bonds_angstrom": {"As57–In67": 3.04, "As64–In67": 3.56, "In67–As78": 3.53, "In99–O184": 2.92}, "largest_move_of_a_host_atom_angstrom": {"within 5 Å": 1.88, "beyond": 0.4}, "localised_orbitals": [{"eV": 0.55, "spin": "both", "filling": 1.0, "share_on_the_near_atoms": 0.63, "largest_shares": {"Ga68": 0.15, "In67": 0.12, "As60": 0.06, "As78": 0.06}}, {"eV": 0.93, "spin": "both", "filling": 1.0, "share_on_the_near_atoms": 0.69, "largest_shares": {"In67": 0.13, "In83": 0.13, "Ga84": 0.11, "As74": 0.07}}], "included_correction_for_periodic_images_eV": 0.32, "near_atoms_angstrom": {"In67": [-0.28, -0.53, -0.51], "In83": [-1.85, 1.01, 1.22], "Ga84": [1.36, -1.69, 1.19], "Ga68": [1.25, 1.27, -1.72], "As57": [-0.02, -2.66, -2.66], "As91": [-0.21, 2.83, 2.53], "As76": [2.67, 2.74, -0.27], "As92": [2.72, -0.19, 2.77], "As78": [-2.95, -2.8, -0.16], "As64": [-3.02, -0.22, -2.76], "As60": [2.87, -0.07, -3.05], "Ga100": [1.1, 1.29, 3.86], "As89": [0.2, -3.2, 2.79], "As74": [2.89, -3.14, -0.07], "As59": [0.01, 2.93, -3.11], "As80": [-3.24, 2.81, -0.09], "As96": [-3.21, -0.33, 3.12], "O105": [-0.19, 0.13, 4.62], "Ga52": [1.4, -1.54, -4.35], "In99": [-1.14, -1.69, 4.39], "In51": [-1.69, 1.36, -4.35], "Ga66": [1.37, -4.4, -1.56], "Ga72": [-4.52, 1.33, -1.59], "In81": [-1.68, -4.48, 1.4], "Ga88": [-4.48, -1.73, 1.44], "In49": [-1.52, -4.22, -4.21], "Ga70": [-4.42, -4.35, -1.44], "Ga56": [-4.45, -1.38, -4.38], "O111": [-0.97, -3.01, 6.14]}}, "change of HSE06's formation energy in a cell of twice the area, eV": -0.11, "higher_forms_without_the_electronic_search": {"r²SCAN": [{"eV_higher": 0.03, "net_spin_moment_mu_B": 0, "new_bonds_angstrom": {"In67–Ga68": 2.65, "In67–In83": 2.8, "In67–Ga84": 2.63}, "broken_bonds_angstrom": {"As64–In67": 3.57, "In67–As78": 3.52}}, {"eV_higher": 0.08, "net_spin_moment_mu_B": 0, "new_bonds_angstrom": {"In67–Ga84": 2.57, "Ga68–Ga84": 2.42, "In83–Ga84": 2.59, "In99–O137": 2.29, "Al143–O184": 2.12}, "broken_bonds_angstrom": {"As74–Ga84": 4.11, "Ga84–As89": 4.23, "Ga84–As92": 3.94, "As96–In99": 3.62, "In99–O184": 3.15}}]}}], "charges_tried_and_not_held": {"r²SCAN": {"−4": "the charge or a change of bonds went elsewhere in the stack"}}, "agreement_of_the_functionals": {"formation_energies_of_one_sign": "7 of 7"}, "run_times": ["r²SCAN relaxation in our DFT code, 62 runs (261 to 262 atoms): 162 to 3,551 s each on 16 vCPUs (AMD EPYC, AMD EPYC 9755, Intel Xeon, Intel Xeon 6975P-C).", "search of the defect's forms with the learned potential PET-MAD, 2 runs (261 atoms): 243 to 299 s each on 16 vCPUs (Intel Xeon).", "r²SCAN single point with a search for lower states in our DFT code, 9 runs (261 to 262 atoms): 114 to 510 s each on 32 vCPUs (AMD EPYC, Intel Xeon).", "r²SCAN rough single points on the proposed forms in our DFT code, 4 runs (261 atoms): 97 to 179 s each on 16 vCPUs (AMD EPYC, Intel Xeon, Intel Xeon 6975P-C).", "relaxations with a learned potential, and not DFT, 14 runs (261 atoms): 6 to 18 s each on one shared H100.", "HSE06 relaxation in our DFT code, 13 runs (261 to 262 atoms): 248 to 1,073 s each on 32 vCPUs (AMD EPYC, Intel Xeon).", "HSE06 single point with a search for lower states in our DFT code (262 atoms): 55 s on one H200.", "HSE06 single point with a search for lower states in our DFT code, 18 runs (261 atoms): 54 to 107 s each on one H100.", "HISS single point with a search for lower states in our DFT code, 8 runs (261 to 262 atoms): 69 to 79 s each on one H100.", "TASK single point with a search for lower states in our DFT code, 7 runs (261 atoms): 16 to 22 s each on one H100.", "TASK single point with a search for lower states in our DFT code (262 atoms): 143 s on 32 vCPUs (AMD EPYC).", "r²SCAN relaxation in our DFT code (262 atoms): 15 s on one H100.", "HSE06 relaxation in our DFT code (524 atoms): 81 s on one H200.", "HSE06 relaxation in our DFT code, 7 runs (523 atoms): 63 to 165 s each on one H100."]}